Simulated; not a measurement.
{"formula": "VNi3Pt4", "space_group": "I4/mmm", "property": "magnetic ground state among collinear orders", "method": {"name": "r²SCAN", "program": "dft", "known_error": "On metals of V to Ni other than oxides and halides in our tests, it told rightly whether a magnet has a net moment or is an antiferromagnet in 82 of 96, made strong magnets' net moments 14% too large on average, and gave moments to 13 of 22 that have no magnetic order. Its competing phases and elements may have used any of our builds. Put on one zero, their energies agreed within 0.13 meV per atom in nine of ten, but about one magnetic run in fifty ended in another state."}, "notes": ["The moments are spins alone, and a site's is that within a sphere whose radius is about 0.4 of its atom's shortest bond.", "A label such as Ni1 counts that element's sites, in the structure's order.", "The values with spin–orbit coupling rest on a further run, with no atom moved and the spins started along c. All the others leave it out.", "Moments that are too large can reverse the polarisation's sign, as they do in iron.", "In our tests r²SCAN made most magnetic metals' net moments too large, a few by over half. A weak moment can be several times too large, and even a large one may not be real."], "caution": "Some of these results are doubtful; see the notes after them.", "values": {"magnetic_order": "ferrimagnetic", "kind_of_order_is_decided_in_this_method": false, "net_moment_μB_per_formula_unit": 2.11, "magnetisation_T": 0.23, "site_moments_μB": {"V": -0.81, "Ni1": 0.64, "Ni2": 0.88, "Pt": 0.2}, "spin_polarisation_at_fermi_level_percent": -65, "with_spin_orbit": {"sizes_of_spin_moments_μB": {"V": 0.69, "Ni": {"from": 0.56, "to": 0.83}, "Pt": 0.18}, "net_spin_moment_μB_per_formula_unit": 2.01}, "without_it_on_the_same_k_points": {"sizes_of_spin_moments_μB": {"V": 0.8, "Ni": {"from": 0.64, "to": 0.87}, "Pt": 0.2}, "net_spin_moment_μB_per_formula_unit": 2.09}, "list_of_orders": [{"order": "the ground state's order (spins opposed in all of the Ni1–V pairs at 2.71 Å and none of the Ni2–Ni2 pairs at 2.71 Å)", "energy_meV_per_magnetic_atom": 0}, {"order": "spins opposed in half of the Ni1–V pairs at 2.71 Å and half of the Ni2–Ni2 pairs at 2.71 Å", "energy_meV_per_magnetic_atom": 5.3}, {"order": "spins opposed in none of the Ni1–V pairs at 2.71 Å and all of the Ni2–Ni2 pairs at 2.71 Å (0.2 μB on V and 0.3 to 0.7 μB on Ni)", "energy_meV_per_magnetic_atom": 30}]}, "structure": {"cell": {"a": 3.83, "c": 14.512}, "sites": [["V", "2a", 0, 0, 0], ["Ni", "2b", 0, 0, 0.5], ["Ni", "4e", 0, 0, 0.2526], ["Pt", "8g", 0, 0.5, 0.1239]], "relaxed_in": "r²SCAN", "starting_structure": "a calculated one from the Alexandria database"}, "ground_state": {"method": "r²SCAN", "program": "dft", "energy_above_hull_meV_per_atom": 20}, "notes_on_the_results": {"notes": ["By their coarse meshes of k-points, the list's energies can be several meV off.", "The polarisation is averaged over about 0.1 eV, and is negative since it favours the minority spin.", "The magnetic order is undecided, since the lowest states are too close to rank with confidence. One of them has opposed spins and no net moment, and the values are for another. Spins are opposed in all of the Ni1–V pairs at 2.71 Å and in none of the Ni2–Ni2 pairs at 2.71 Å.", "This is the lowest state found from 13 collinear starts. The list's distances and energies, per V or Ni atom, are from rougher runs with fewer k-points, on the structure relaxed from parallel spins. Some spins of a parallel start turned over by themselves, so there is no relaxed parallel state to compare with. The list leaves out the state without moments, which lies at +43."]}}